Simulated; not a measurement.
{"formula": "SrMg2P2", "space_group": "P-3m1", "property": "phonon spectrum", "method": {"name": "harmonic phonons by finite displacements in r²SCAN", "program": "The DFT code for the forces and phonopy 4.13 for the interpolation, with our own scripts for the force constants and sums", "known_error": "In our tests of r²SCAN on insulators without moments, the highest optical frequency at Γ, without any longitudinal shift, was typically 1.3% from the measured one (91 crystals) and the entropy at 298 K 1.2% (62), with nine in ten within about 6 and 4%, but one soft polar mode was 30% too low."}, "notes": ["The force constants are from frozen waves at 8 distinct wavevectors, on a superlattice that is at least 14 Å across.", "The LO–TO splitting is from Born charges and ε∞ found by perturbation theory with r²SCAN.", "The optical frequencies at Γ are without the shift of the longitudinal modes.", "The sums over the modes are given whether or not the crystal survives to each temperature, and leave out anharmonicity and thermal expansion.", "An instability between the calculated wavevectors could be missed, as could a weak one to a uniform strain.", "The Debye temperature is that of a Debye spectrum with the same mean frequency, and can lie far from the usual one, which rests on the sound waves.", "The dispersion's lines are in the reciprocal axes of the conventional cell, and run from Γ up to the wave that doubles the primitive cell. A point with * is interpolated, which is least sure for the lowest branches, and can make a real mode imaginary. At ζ = 0 the longitudinal modes have their shift for that direction.", "The remaining notes are on the crystal's structure and ground state.", "The gap in r²SCAN is typically 20 to 30% too narrow, by our tests."], "structure": {"cell": {"a": 4.298, "c": 7.257}, "sites": [["Sr", "1a", 0, 0, 0], ["Mg", "2d", "1/3", "2/3", 0.3713], ["P", "2d", "1/3", "2/3", 0.7344]], "relaxed_in": "r²SCAN", "starting_structure": "a calculated one, made by putting other elements into a structure from the Materials Project or the Crystallography Open Database and relaxing it with the learned potential PET-OMat"}, "values": {"has_imaginary_modes": false, "highest_frequency_cm-1": 379, "optical_frequencies_at_gamma_cm-1": [130, 130, 164, 164, 178, 266, 281, 304, 304, 309, 312, 312], "highest_longitudinal_frequency_at_gamma_cm-1": 379, "frequencies_at_zone_boundary_cm-1": {"A": [78, 78, 97, 97, 132, 138, 171, 171, 268, 293, 306, 306, 309, 309, 371], "L": [102, 106, 115, 126, 179, 200, 215, 233, 236, 281, 289, 290, 304, 316, 348], "M": [103, 107, 125, 129, 179, 199, 221, 233, 239, 269, 290, 290, 305, 321, 337]}, "dispersion_cm-1": {"(ζ, 0, 0)": {"ζ = 0": [0, 0, 0, 130, 139, 164, 164, 178, 266, 281, 304, 309, 312, 312, 379], "ζ = 1/8*": [41, 45, 70, 130, 144, 167, 170, 186, 263, 279, 291, 302, 310, 326, 375], "ζ = 1/4": [73, 83, 115, 132, 160, 170, 183, 213, 252, 274, 281, 296, 308, 331, 365], "ζ = 3/8*": [93, 103, 127, 130, 167, 195, 212, 230, 236, 268, 289, 291, 306, 324, 350], "ζ = 1/2": [103, 107, 125, 129, 179, 199, 221, 233, 239, 269, 290, 290, 305, 321, 337]}, "(ζ, ζ, 0)": {"ζ = 0": [0, 0, 0, 130, 139, 164, 164, 178, 266, 281, 304, 309, 312, 312, 379], "ζ = 1/6*": [87, 92, 119, 137, 160, 175, 196, 215, 248, 272, 280, 297, 309, 329, 358], "ζ = 1/4": [106, 109, 124, 150, 174, 213, 219, 228, 230, 267, 279, 295, 311, 320, 337], "ζ = 1/3*": [109, 120, 120, 156, 198, 198, 230, 230, 238, 270, 270, 295, 317, 319, 319], "ζ = 1/2": [103, 107, 125, 129, 179, 199, 221, 233, 239, 269, 290, 290, 305, 321, 337]}, "(0, 0, ζ)": {"ζ = 0": [0, 0, 0, 130, 130, 164, 164, 211, 266, 281, 304, 304, 312, 312, 370], "ζ = 1/8*": [24, 24, 35, 126, 126, 165, 165, 204, 267, 284, 304, 304, 311, 311, 371], "ζ = 1/4*": [46, 46, 70, 118, 118, 168, 168, 187, 268, 288, 305, 305, 311, 311, 371], "ζ = 3/8*": [66, 66, 103, 106, 106, 163, 170, 170, 268, 292, 306, 306, 310, 310, 371], "ζ = 1/2": [78, 78, 97, 97, 132, 138, 171, 171, 268, 293, 306, 306, 309, 309, 371]}}, "density_of_states": {"bin_width_cm-1": 20, "percent_of_modes": [0, 0, 1, 2, 4, 12, 7, 3, 7, 5, 7, 10, 2, 8, 11, 9, 7, 3, 2]}, "mean_frequency_cm-1": 220, "mean_frequency_by_element_cm-1": {"Sr": 115, "Mg": 247, "P": 244}, "debye_temperature_of_the_mean_frequency_K": 421, "widest_gap_cm-1": 0, "zero_point_energy_meV_per_atom": 40.9, "vibrational_free_energy_meV_per_atom": {"50 K": 41, "100 K": 38, "200 K": 25, "298 K": 2, "600 K": -111, "1000 K": -320}, "vibrational_entropy_J_per_K_mol_atoms": {"50 K": 1.7, "100 K": 7.1, "200 K": 18.5, "298 K": 27.0, "600 K": 43.5, "1000 K": 56.0}, "isochoric_heat_capacity_J_per_K_mol_atoms": {"50 K": 4.2, "100 K": 12.1, "200 K": 20.0, "298 K": 22.5, "600 K": 24.3, "1000 K": 24.7}, "isochoric_specific_heat_at_298_K_J_per_g_K": 0.568, "mean_on_site_force_constant_N_per_m": {"Sr": 76, "Mg": 95, "P": 118}, "rms_displacement_along_one_axis_at_298_K_Å": {"Sr": 0.09, "Mg": 0.091, "P": 0.082}, "rms_displacement_along_one_axis_at_0_K_Å": {"Sr": 0.043, "Mg": 0.057, "P": 0.05}, "rms_displacement_by_axis_at_298_K_Å": {"Sr": {"c": 0.089, "perpendicular to c": 0.09}, "Mg": {"c": 0.09, "perpendicular to c": 0.092}, "P": {"c": 0.083, "perpendicular to c": 0.082}}}, "ground_state": {"method": "r²SCAN", "program": "dft", "energy_above_hull_meV_per_atom": 0, "magnetic_order": "none"}, "notes_on_the_results": {"notes": ["The zone's boundary is listed only where a wave doubles the cell. The softest mode there has 85% of its kinetic energy on Sr and 11% on P, and moves the atoms mostly perpendicular to c. Sr moves furthest.", "The spectrum has no gap wider than 6 cm⁻¹."]}, "run_times": {"this_property": ["r²SCAN single point, 7 runs (5 atoms, 288 k-points): 5 to 13 s each on 4 vCPUs (AMD EPYC), summing to 75 s.", "r²SCAN single point, 34 runs: from 11 s (10 atoms, 144 k-points) to 23 s (20 atoms, 72 k-points) on 16 vCPUs (AMD EPYC), summing to 8.8 min.", "r²SCAN DFPT permittivity and Born charges with their ground state (5 atoms, 196 k-points, further k-points of its own for the field's response): 20 s on 4 vCPUs (AMD EPYC).", "phonopy, phonon spectrum and thermal properties from given force constants (5 atoms): 3 s on 4 vCPUs (Intel Xeon).", "phonopy, phonon density of states from given force constants (5 atoms): 3 s on 4 vCPUs (Intel Xeon).", "phonopy, phonon dispersion from given force constants (5 atoms): 2 s on 4 vCPUs (Intel Xeon).", "Together these used 2.4 vCPU-hours."]}}